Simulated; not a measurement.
{"formula": "La3Ag3Sb4", "space_group": "I-43d", "property": "Bader charges", "method": {"name": "r²SCAN+rVV10, with Bader's analysis of the density", "program": "our DFT code", "known_error": "In our tests on over 100 crystals, our DFT code's and VASP's mean charges of an element differed by 0.01 e in the median, and by about 0.3 e at most, in perchlorates, where our DFT code's match a calculation with all the electrons."}, "notes": ["A Bader charge is not an oxidation state: in a salt it's usually smaller, and in an alloy it also counts how the atoms share the space.", "Our own script averages the atoms' charges, and gives any maximum of the density on a bond between two like atoms of a non-metal or metalloid to those atoms.", "The values leave out spin–orbit coupling.", "The remaining notes are on the crystal's structure and ground state.", "Without spin–orbit coupling, a narrow gap in r²SCAN+rVV10 of a compound of Sb, Te, Hg or Tl can be too wide as well as too narrow.", "With spin–orbit coupling a gap in r²SCAN+rVV10 is usually too narrow, so it needn't be nearer the real one than the gap without."], "caution": "The crystal's structure or ground state is in some doubt; see the notes after the results.", "values": {"mean_charges_e": {"La": 1.58, "Ag": -0.52, "Sb": -0.8}, "mean_basin_volumes_Å3": {"La": 22.8, "Ag": 21.3, "Sb": 32.8}}, "structure": {"cell": {"a": 10.175}, "sites": [["La", "12a", 0.375, 0, 0.25], ["Ag", "12b", 0.875, 0, 0.25], ["Sb", "16c", 0.0824, 0.0824, 0.0824]], "relaxed_in": "r²SCAN+rVV10", "starting_structure": "a calculated one from the Alexandria database"}, "ground_state": {"method": "r²SCAN+rVV10", "program": "our DFT code", "energy_above_hull_meV_per_atom": 44, "magnetic_order": "none"}, "notes_on_the_results": {"notes": ["The remaining notes are on the crystal's structure and ground state.", "The ground state's band edges weren't searched for again with spin–orbit coupling, so its gap with that may be too wide."]}, "run_times": {"this_property": ["Our DFT code, r²SCAN+rVV10 single point with Bader charges (20 atoms, 5×5×5 k-mesh): 55 s on 4 vCPUs (AMD EPYC)."]}}